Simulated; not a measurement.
{"series": "V through openings in graphene", "what_changes": "the opening", "about": "These values are gathered from the members' own records, and the series may have further members that aren't given here. A pair of members is compared in the methods that have both. The methods disagree on it if two put it in opposite orders, each by more than any stated margin, and it's otherwise too close to tell if one is within that margin. Signs are counted likewise. A percentage is null where the mean size is within the margin. Agreement between methods doesn't show that they're right.", "quantities": [{"quantity": "the barrier for one neutral atom to pass through, from where it lands on the upper face (0 where it falls into the opening; a low one can hide a deep trap, as it leaves out the energy to get away), in eV", "methods_and_checks": ["Plane-wave PAW DFT in our DFT code, on a neutral, free-standing sheet. r²SCAN+rVV10 (in TaS₂ and NbS₂, rev-vdW-DF2) relaxed the minima and paths, which the learned potential PET-MAD-S 1.6 proposed, and the other functionals are single points at its structures. The barriers are unchecked, as we found no measured one for a metal's passage through a known opening. Against related measurements, mostly on supported sheets or bulk crystals, r²SCAN+rVV10 missed two of our marks. Taking a top under the free atom's energy plus 0.3 eV as passable, it gave 4 of 5 reported outcomes (3 of them inferred with DFT's help), but not the only one that was blocked, Au at bilayer silica. For K on graphene it gave a binding 46% (0.46 eV) stronger, and a height just over 7% lower, than those on graphite, against marks of 25% and 7%. It met our marks on 6 bond lengths in graphene's holes (1.2% off on average; 4 are EXAFS fits of N-doped carbon powders) and on adatoms' sites and magnetism (5 of 6 right, but not Co's site). The search can miss a lower path or minimum. A second one, with other random starts and twice the effort, moved 5 of 58 random cases' barriers by over 0.1 eV: one down by 0.4 eV (53%), and four up by 8 to 14%. Another learned potential led DFT to a barrier over 0.1 eV lower in 2 of 27 (by 4 to 5%), and to such a deeper minimum in 1 of 28 (by 7% of its binding). Cells about twice as large moved 10 barriers by 0.05 eV on average (1.5% of their mean, but 45% of the smallest), and their binding energies by up to 7%, though the cases that depend most on the k-mesh weren't among them. In 4 cases VASP, on the same structures, differed by up to 0.02 eV in the barrier (at most 8%) and up to 0.13 eV in the binding energy (29% of that one)."], "members": [{"member": "a 21.8° tilt boundary of pentagons and heptagons", "note": "In r²SCAN+rVV10 the cell's moment is 3 μB at the upper landing and 1 at the top, so the barrier assumes that the spin changes freely on the way.", "r²SCAN+rVV10": 4.54, "HSE06+rVV10": 5.19, "rev-vdW-DF2": 3.95, "RPBE": 3.87}, {"member": "a Stone–Wales defect", "note": "In r²SCAN+rVV10 the cell's moment is 3 μB at the upper landing and 1 at the top, so the barrier assumes that the spin changes freely on the way.", "r²SCAN+rVV10": 2.86, "HSE06+rVV10": 3.54, "rev-vdW-DF2": 2.7, "RPBE": 2.7}, {"member": "no defect", "note": "In r²SCAN+rVV10 the cell's moment is 5 μB at the upper landing and 1 at the top, so the barrier assumes that the spin changes freely on the way.", "r²SCAN+rVV10": 6.71, "HSE06+rVV10": 7.31, "rev-vdW-DF2": 6.17, "RPBE": 6.07}, {"member": "a single C vacancy", "note": "In r²SCAN+rVV10 the opening holds the atom 6.0 eV more tightly than the perfect sheet does, so getting away costs more than passing.", "r²SCAN+rVV10": 3.16, "HSE06+rVV10": 3.28, "rev-vdW-DF2": 3.14, "RPBE": 3.14}, {"member": "a single C vacancy whose 3 rim atoms are replaced by N", "note": "In r²SCAN+rVV10 the opening holds the atom 5.0 eV more tightly than the perfect sheet does, so getting away costs more than passing.", "r²SCAN+rVV10": 2.7, "HSE06+rVV10": 2.87, "rev-vdW-DF2": 2.27, "RPBE": 2.47}, {"member": "a divacancy", "note": "In r²SCAN+rVV10 the opening holds the atom 5.6 eV more tightly than the perfect sheet does, so getting away costs more than passing.", "r²SCAN+rVV10": 0.85, "HSE06+rVV10": 0.71, "rev-vdW-DF2": 0.98, "RPBE": 1.04}, {"member": "a divacancy rebuilt as three pentagons and three heptagons", "note": "In r²SCAN+rVV10 the cell's moment is 3 μB at the upper landing and 1 at the top, so the barrier assumes that the spin changes freely on the way.", "r²SCAN+rVV10": 2.86, "HSE06+rVV10": 3.36, "rev-vdW-DF2": 2.65, "RPBE": 3.12}, {"member": "a divacancy whose 4 rim atoms are replaced by N", "note": "In r²SCAN+rVV10 the opening holds the atom 6.9 eV more tightly than the perfect sheet does, so getting away costs more than passing.", "r²SCAN+rVV10": 0.12, "HSE06+rVV10": 0.04, "rev-vdW-DF2": 0.19, "RPBE": 0.26}, {"member": "a divacancy whose 4 rim atoms are replaced by N and O in turn", "note": "In r²SCAN+rVV10 the opening holds the atom 3.8 eV more tightly than the perfect sheet does, so getting away costs more than passing.", "r²SCAN+rVV10": 0.11, "HSE06+rVV10": 0.08, "rev-vdW-DF2": 0.11, "RPBE": 0.22}, {"member": "a divacancy whose 4 rim atoms are replaced by O", "note": "In r²SCAN+rVV10 the opening holds the atom 1.9 eV more tightly than the perfect sheet does, so getting away costs more than passing.", "r²SCAN+rVV10": 0.05, "HSE06+rVV10": 0.03, "rev-vdW-DF2": 0.07, "RPBE": 0.12}, {"member": "a divacancy whose 4 rim atoms each carry one H", "note": "In r²SCAN+rVV10 the cell's moment is 3 μB at the upper landing and 1 at the top, so the barrier assumes that the spin changes freely on the way. In r²SCAN+rVV10 the opening holds the atom 1.1 eV more tightly than the perfect sheet does, so getting away costs more than passing.", "r²SCAN+rVV10": 0.84, "HSE06+rVV10": 0.74, "rev-vdW-DF2": 0.86, "RPBE": 0.92}, {"member": "a trivacancy", "note": "From above the atom relaxes as far as it does from below, so no barrier was found on the way in. What holds it back is the depth of its minimum. In r²SCAN+rVV10 the opening holds the atom 6.4 eV more tightly than the perfect sheet does, so getting away costs more than passing.", "r²SCAN+rVV10": 0.0}, {"member": "a four-atom hole (one C and its three neighbours)", "note": "From above the atom relaxes as far as it does from below, so no barrier was found on the way in. What holds it back is the depth of its minimum. In r²SCAN+rVV10 the opening holds the atom 3.6 eV more tightly than the perfect sheet does, so getting away costs more than passing.", "r²SCAN+rVV10": 0.0}, {"member": "a four-atom hole (one C and its three neighbours) whose 6 rim atoms each carry one H", "note": "In r²SCAN+rVV10 the opening holds the atom 1.3 eV more tightly than the perfect sheet does, so getting away costs more than passing. The finer k-mesh moved r²SCAN+rVV10's barrier from 0.50 to 0.43 eV, so it probably depends on the cell's size too.", "r²SCAN+rVV10": 0.43, "HSE06+rVV10": 0.37, "rev-vdW-DF2": 0.46, "RPBE": 0.54}, {"member": "a six-atom hole (one ring)", "note": "From above the atom relaxes as far as it does from below, so no barrier was found on the way in. What holds it back is the depth of its minimum. In r²SCAN+rVV10 the opening holds the atom 6.1 eV more tightly than the perfect sheet does, so getting away costs more than passing.", "r²SCAN+rVV10": 0.0}, {"member": "a six-atom hole (one ring) whose 6 rim atoms are replaced by N", "note": "From above the atom relaxes as far as it does from below, so no barrier was found on the way in. What holds it back is the depth of its minimum. In r²SCAN+rVV10 the opening holds the atom 4.9 eV more tightly than the perfect sheet does, so getting away costs more than passing.", "r²SCAN+rVV10": 0.0}, {"member": "a six-atom hole (one ring) whose 6 rim atoms are replaced by O", "note": "From above the atom relaxes as far as it does from below, so no barrier was found on the way in. What holds it back is the depth of its minimum. In r²SCAN+rVV10 the opening holds the atom 2.0 eV more tightly than the perfect sheet does, so getting away costs more than passing.", "r²SCAN+rVV10": 0.0}, {"member": "a six-atom hole (one ring) whose 6 rim atoms each carry one F", "note": "A trap lies on the path, out of which the atom has to climb about 6.0 eV in r²SCAN+rVV10, more than the barrier from above. In r²SCAN+rVV10 the opening holds the atom 0.8 eV more tightly than the perfect sheet does, so getting away costs more than passing.", "r²SCAN+rVV10": 0.31, "HSE06+rVV10": 0.5, "rev-vdW-DF2": 0.37, "RPBE": 0.38}, {"member": "a six-atom hole (one ring) whose 6 rim atoms each carry one H", "r²SCAN+rVV10": 1.21, "HSE06+rVV10": 1.48, "rev-vdW-DF2": 1.03, "RPBE": 1.03}], "agreement": {"margin": 0.1, "all methods": {"on_each_member's_sign": {"agree": 11, "disagree": 0, "too_close_to_tell": 3}, "on_each_pair's_order": {"agree": 82, "disagree": 3, "too_close_to_tell": 6}}, "HSE06+rVV10 against r²SCAN+rVV10": {"on_each_member's_sign": {"agree": 11, "disagree": 0, "too_close_to_tell": 3}, "on_each_pair's_order": {"agree": 83, "disagree": 2, "too_close_to_tell": 6}, "mean_difference": 0.196, "mean_absolute_difference_as_percent_of_the_mean_size": 13.5, "mean_absolute_difference_in_changes_between_members_as_percent_of_their_mean_size": 15.7}, "rev-vdW-DF2 against r²SCAN+rVV10": {"on_each_member's_sign": {"agree": 13, "disagree": 0, "too_close_to_tell": 1}, "on_each_pair's_order": {"agree": 84, "disagree": 0, "too_close_to_tell": 7}, "mean_difference": -0.129, "mean_absolute_difference_as_percent_of_the_mean_size": 9.2, "mean_absolute_difference_in_changes_between_members_as_percent_of_their_mean_size": 11.9}, "RPBE against r²SCAN+rVV10": {"on_each_member's_sign": {"agree": 13, "disagree": 0, "too_close_to_tell": 1}, "on_each_pair's_order": {"agree": 84, "disagree": 0, "too_close_to_tell": 7}, "mean_difference": -0.0621, "mean_absolute_difference_as_percent_of_the_mean_size": 11.0, "mean_absolute_difference_in_changes_between_members_as_percent_of_their_mean_size": 14.2}}}, {"quantity": "the atom's binding energy in the deepest minimum that was found at the opening with the sheet's atoms in their places, from the free atom (positive where it binds), in eV", "methods_and_checks": ["Plane-wave PAW DFT in our DFT code, on a neutral, free-standing sheet. r²SCAN+rVV10 (in TaS₂ and NbS₂, rev-vdW-DF2) relaxed the minima and paths, which the learned potential PET-MAD-S 1.6 proposed, and the other functionals are single points at its structures. The barriers are unchecked, as we found no measured one for a metal's passage through a known opening. Against related measurements, mostly on supported sheets or bulk crystals, r²SCAN+rVV10 missed two of our marks. Taking a top under the free atom's energy plus 0.3 eV as passable, it gave 4 of 5 reported outcomes (3 of them inferred with DFT's help), but not the only one that was blocked, Au at bilayer silica. For K on graphene it gave a binding 46% (0.46 eV) stronger, and a height just over 7% lower, than those on graphite, against marks of 25% and 7%. It met our marks on 6 bond lengths in graphene's holes (1.2% off on average; 4 are EXAFS fits of N-doped carbon powders) and on adatoms' sites and magnetism (5 of 6 right, but not Co's site). The search can miss a lower path or minimum. A second one, with other random starts and twice the effort, moved 5 of 58 random cases' barriers by over 0.1 eV: one down by 0.4 eV (53%), and four up by 8 to 14%. Another learned potential led DFT to a barrier over 0.1 eV lower in 2 of 27 (by 4 to 5%), and to such a deeper minimum in 1 of 28 (by 7% of its binding). Cells about twice as large moved 10 barriers by 0.05 eV on average (1.5% of their mean, but 45% of the smallest), and their binding energies by up to 7%, though the cases that depend most on the k-mesh weren't among them. In 4 cases VASP, on the same structures, differed by up to 0.02 eV in the barrier (at most 8%) and up to 0.13 eV in the binding energy (29% of that one)."], "members": [{"member": "a 21.8° tilt boundary of pentagons and heptagons", "r²SCAN+rVV10": 1.81, "HSE06+rVV10": 1.68, "rev-vdW-DF2": 1.97, "RPBE": 1.33}, {"member": "a Stone–Wales defect", "r²SCAN+rVV10": 2.15, "HSE06+rVV10": 1.99, "rev-vdW-DF2": 2.4, "RPBE": 1.76}, {"member": "no defect", "r²SCAN+rVV10": 1.08, "HSE06+rVV10": 0.76, "rev-vdW-DF2": 1.26, "RPBE": 0.66}, {"member": "a single C vacancy", "r²SCAN+rVV10": 7.03, "HSE06+rVV10": 6.78, "rev-vdW-DF2": 7.47, "RPBE": 6.7}, {"member": "a single C vacancy whose 3 rim atoms are replaced by N", "r²SCAN+rVV10": 6.05, "HSE06+rVV10": 5.84, "rev-vdW-DF2": 6.08, "RPBE": 5.32}, {"member": "a divacancy", "r²SCAN+rVV10": 6.67, "HSE06+rVV10": 6.3, "rev-vdW-DF2": 6.59, "RPBE": 5.62}, {"member": "a divacancy rebuilt as three pentagons and three heptagons", "r²SCAN+rVV10": 2.87, "HSE06+rVV10": 2.89, "rev-vdW-DF2": 2.92, "RPBE": 2.3}, {"member": "a divacancy whose 4 rim atoms are replaced by N", "r²SCAN+rVV10": 7.94, "HSE06+rVV10": 7.71, "rev-vdW-DF2": 7.9, "RPBE": 6.92}, {"member": "a divacancy whose 4 rim atoms are replaced by N and O in turn", "r²SCAN+rVV10": 4.87, "HSE06+rVV10": 4.73, "rev-vdW-DF2": 4.77, "RPBE": 3.76}, {"member": "a divacancy whose 4 rim atoms are replaced by O", "r²SCAN+rVV10": 3.02, "HSE06+rVV10": 2.2, "rev-vdW-DF2": 3.33, "RPBE": 2.57}, {"member": "a divacancy whose 4 rim atoms each carry one H", "r²SCAN+rVV10": 2.19, "HSE06+rVV10": 1.7, "rev-vdW-DF2": 2.51, "RPBE": 1.8}, {"member": "a trivacancy", "r²SCAN+rVV10": 7.5, "HSE06+rVV10": 7.03, "rev-vdW-DF2": 7.71, "RPBE": 6.68}, {"member": "a four-atom hole (one C and its three neighbours)", "r²SCAN+rVV10": 4.65, "HSE06+rVV10": 4.18, "rev-vdW-DF2": 4.51, "RPBE": 3.54}, {"member": "a four-atom hole (one C and its three neighbours) whose 6 rim atoms each carry one H", "note": "The finer k-mesh moved r²SCAN+rVV10's barrier from 0.50 to 0.43 eV, so it probably depends on the cell's size too.", "r²SCAN+rVV10": 2.34, "HSE06+rVV10": 2.17, "rev-vdW-DF2": 2.73, "RPBE": 2.15}, {"member": "a six-atom hole (one ring)", "r²SCAN+rVV10": 7.14, "HSE06+rVV10": 7.08, "rev-vdW-DF2": 8.19, "RPBE": 7.58}, {"member": "a six-atom hole (one ring) whose 6 rim atoms are replaced by N", "r²SCAN+rVV10": 5.96, "HSE06+rVV10": 5.61, "rev-vdW-DF2": 6.04, "RPBE": 5.4}, {"member": "a six-atom hole (one ring) whose 6 rim atoms are replaced by O", "r²SCAN+rVV10": 3.05, "HSE06+rVV10": 2.33, "rev-vdW-DF2": 3.33, "RPBE": 2.59}, {"member": "a six-atom hole (one ring) whose 6 rim atoms each carry one F", "note": "In r²SCAN+rVV10 a minimum with an atom of the sheet out of its place lies 5.41 eV deeper.", "r²SCAN+rVV10": 1.93, "HSE06+rVV10": 1.5, "rev-vdW-DF2": 1.55, "RPBE": 0.49}, {"member": "a six-atom hole (one ring) whose 6 rim atoms each carry one H", "r²SCAN+rVV10": 1.5, "HSE06+rVV10": 1.32, "rev-vdW-DF2": 1.72, "RPBE": 1.2}], "agreement": {"margin": 0.1, "all methods": {"on_each_member's_sign": {"agree": 19, "disagree": 0}, "on_each_pair's_order": {"agree": 158, "disagree": 8, "too_close_to_tell": 5}}, "HSE06+rVV10 against r²SCAN+rVV10": {"on_each_member's_sign": {"agree": 19, "disagree": 0}, "on_each_pair's_order": {"agree": 162, "disagree": 3, "too_close_to_tell": 6}, "mean_difference": -0.313, "mean_absolute_difference_as_percent_of_the_mean_size": 7.5, "mean_absolute_difference_in_changes_between_members_as_percent_of_their_mean_size": 9.0}, "rev-vdW-DF2 against r²SCAN+rVV10": {"on_each_member's_sign": {"agree": 19, "disagree": 0}, "on_each_pair's_order": {"agree": 164, "disagree": 4, "too_close_to_tell": 3}, "mean_difference": 0.17, "mean_absolute_difference_as_percent_of_the_mean_size": 5.9, "mean_absolute_difference_in_changes_between_members_as_percent_of_their_mean_size": 11.6}, "RPBE against r²SCAN+rVV10": {"on_each_member's_sign": {"agree": 19, "disagree": 0}, "on_each_pair's_order": {"agree": 162, "disagree": 5, "too_close_to_tell": 4}, "mean_difference": -0.599, "mean_absolute_difference_as_percent_of_the_mean_size": 15.4, "mean_absolute_difference_in_changes_between_members_as_percent_of_their_mean_size": 17.4}}}]}